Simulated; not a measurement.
{"formula": "C6H12O", "space_group": "Pc", "property": "relaxed structure and formation energy", "method": {"name": "r²SCAN+rVV10", "program": "dft", "known_error": "On molecular and organic crystals with hydrogen in our tests, none with a Hubbard U, it put 14 formation energies 0.1 eV per atom below their measured enthalpies, and made volumes 5% too small, on average. Its competing phases and elements may have used any of our builds. Put on one zero, their energies agreed within 0.13 meV per atom in nine of ten, but about one magnetic run in fifty ended in another state."}, "notes": ["The hull is built from a list of measured and predicted phases of these elements, in the same method. Most of those were relaxed by a learned potential and then loosely by DFT, which in a few left the potential's cell as it was.", "The formation energy leaves out zero-point energy, which matters with so much hydrogen.", "The cohesive energy is relative to free atoms, and not to free molecules.", "An organic compound can lie far above the hull and still keep, since its bonds change only over high barriers.", "The groups are judged by their atoms' distances, and leave out bonds to metals.", "A label such as C1 counts that element's sites, in the structure's order.", "The formation energy is relative to graphite, H₂ molecules and O₂ molecules.", "Our list of phases has no other structure of this formula, so none was compared.", "In a crystal of molecules, the gap in r²SCAN+rVV10 was typically 35 to 45% narrower than by G₀W₀ in our tests."], "structure": {"cell": {"a": 11.876, "b": 6.284, "c": 7.939, "beta": 107.72}, "sites": [["C", "2a", 0, 0.0188, 0], ["C", "2a", 0.0486, 0.4032, 0.0826], ["C", "2a", 0.0838, 0.2037, 0.001], ["C", "2a", 0.3012, 0.2051, 0.4734], ["C", "2a", 0.3368, 0.4035, 0.391], ["C", "2a", 0.383, 0.0181, 0.4716], ["C", "2a", 0.4665, 0.4591, 0.4797], ["C", "2a", 0.5128, 0.075, 0.5584], ["C", "2a", 0.5465, 0.2715, 0.4729], ["C", "2a", 0.8379, 0.2757, 0.9951], ["C", "2a", 0.8711, 0.0789, 0.9103], ["C", "2a", 0.9197, 0.4614, 0.9912], ["H", "2a", 0.0109, 0.0291, 0.6369], ["H", "2a", 0.0234, 0.1203, 0.4348], ["H", "2a", 0.0611, 0.375, 0.2237], ["H", "2a", 0.0822, 0.2397, 0.8649], ["H", "2a", 0.1065, 0.4635, 0.5761], ["H", "2a", 0.1746, 0.1581, 0.0729], ["H", "2a", 0.2097, 0.1619, 0.4035], ["H", "2a", 0.28, 0.462, 0.8989], ["H", "2a", 0.3047, 0.2413, 0.6102], ["H", "2a", 0.3228, 0.3753, 0.2495], ["H", "2a", 0.3594, 0.1205, 0.0372], ["H", "2a", 0.3702, 0.0295, 0.8341], ["H", "2a", 0.4804, 0.4998, 0.6191], ["H", "2a", 0.4925, 0.4016, 0.9176], ["H", "2a", 0.5289, 0.1088, 0.6994], ["H", "2a", 0.5377, 0.2357, 0.3341], ["H", "2a", 0.571, 0.0568, 0.0493], ["H", "2a", 0.6845, 0.3307, 0.6824], ["H", "2a", 0.6981, 0.4574, 0.96], ["H", "2a", 0.8116, 0.0517, 0.4172], ["H", "2a", 0.8453, 0.2389, 0.1338], ["H", "2a", 0.8571, 0.113, 0.7698], ["H", "2a", 0.8936, 0.3987, 0.5525], ["H", "2a", 0.9074, 0.5021, 0.8523], ["O", "2a", 0.6683, 0.3235, 0.5524], ["O", "2a", 0.7176, 0.327, 0.9039]], "relaxed_in": "r²SCAN+rVV10", "before_relaxation": {"source": "a measured one, of the deuterated compound, from the Crystallography Open Database", "space_group": "Pc", "cell": {"a": 12.024, "b": 6.362, "c": 8.11, "beta": 107.73}, "sites": [["C", "2a", 0, 0.0226, 0], ["C", "2a", 0.0462, 0.3967, 0.0855], ["C", "2a", 0.082, 0.2053, 0.0002], ["C", "2a", 0.3076, 0.2068, 0.4851], ["C", "2a", 0.3386, 0.4027, 0.3997], ["C", "2a", 0.3846, 0.024, 0.4661], ["C", "2a", 0.4667, 0.4585, 0.4845], ["C", "2a", 0.5128, 0.0797, 0.5508], ["C", "2a", 0.5437, 0.2755, 0.4652], ["C", "2a", 0.839, 0.2758, 0.9868], ["C", "2a", 0.8748, 0.0844, 0.9014], ["C", "2a", 0.921, 0.4586, 0.9868], ["H", "2a", 0.0054, 0.0175, 0.6329], ["H", "2a", 0.0252, 0.1132, 0.4376], ["H", "2a", 0.0521, 0.3587, 0.2189], ["H", "2a", 0.0772, 0.2435, 0.867], ["H", "2a", 0.1046, 0.4728, 0.5837], ["H", "2a", 0.1712, 0.1606, 0.0719], ["H", "2a", 0.2162, 0.1666, 0.4232], ["H", "2a", 0.2838, 0.4669, 0.9152], ["H", "2a", 0.3216, 0.2375, 0.6223], ["H", "2a", 0.3234, 0.3722, 0.2623], ["H", "2a", 0.363, 0.1151, 0.0286], ["H", "2a", 0.37, 0.0086, 0.8291], ["H", "2a", 0.4813, 0.4907, 0.6214], ["H", "2a", 0.4883, 0.4025, 0.9218], ["H", "2a", 0.5279, 0.11, 0.6882], ["H", "2a", 0.5298, 0.2443, 0.3282], ["H", "2a", 0.5675, 0.0508, 0.0354], ["H", "2a", 0.6862, 0.3385, 0.6698], ["H", "2a", 0.706, 0.4633, 0.9646], ["H", "2a", 0.8164, 0.0461, 0.403], ["H", "2a", 0.8437, 0.2371, 0.1197], ["H", "2a", 0.8689, 0.1223, 0.7679], ["H", "2a", 0.8959, 0.4056, 0.5493], ["H", "2a", 0.9156, 0.4984, 0.854], ["O", "2a", 0.6638, 0.3315, 0.5396], ["O", "2a", 0.7214, 0.3372, 0.8994]]}}, "values": {"formation_energy_eV_per_atom": -0.272, "energy_above_hull_meV_per_atom": 66, "cohesive_energy_eV_per_atom": 4.33, "band_gap_eV": 5.95, "gap_is_direct": false, "least_direct_gap_eV": 6.03, "density_g_per_cm3": 1.18, "volume_Å3_per_atom": 7.43, "magnetic_order": "none", "covalent_groups_of_non_metals_per_formula_unit": {"C6H12O": 1}, "dimensions_of_bonding": 0, "is_polar": true, "nearest_neighbours_Å": {"H–O": 0.99, "C–H": 1.09}, "neighbours": {"C1, C2, C3, C4, C5, C6, C7, C8, C11 and C12": "2 H at 1.09 to 1.10 Å (106 to 107° apart) and 2 C at 1.52 to 1.53 Å (C–C–C 111 to 112°)", "C9 and C10": "1 H at 1.10 Å, 1 O at 1.43 Å and 2 C at 1.52 to 1.53 Å", "H1, H2, H3, H4, H5, H6, H7, H8, H9, H10, H11, H12, H13, H14, H15, H16, H17, H20, H21, H22, H23 and H24": "1 C at 1.09 to 1.10 Å", "H18 and H19": "1 O at 0.99 Å, facing 1 O at 1.65 to 1.68 Å (O–H···O 176 to 179°)", "O1 and O2": "1 H at 0.99 Å and 1 C at 1.43 Å"}, "lowest_mixture_of_other_formulas": [{"formula": "CH4", "space_group": "I-43m", "share_of_atoms": 0.658, "formation_energy_eV_per_atom": -0.258, "structure_is_from": "the Materials Project"}, {"formula": "C", "share_of_atoms": 0.184}, {"formula": "H2O", "space_group": "R-3", "share_of_atoms": 0.158, "formation_energy_eV_per_atom": -1.067, "structure_is_from": "the Materials Project"}], "energy_above_that_mixture_meV_per_atom": 66}, "measured": ["Measured at 2 K: a = 12.024 Å, b = 6.362 Å, c = 8.110 Å and β = 107.73° (Ibberson et al., Acta Crystallographica B, 2008; COD 2104222). That crystal had deuterium in place of hydrogen. The relaxed volume is 4.5% smaller. In the measured cell, the relaxed fractional coordinates put every atom but H within 0.12 Å of its measured place, and every H within 0.20 Å.", "Measured: volume 7.78 Å³/atom (2 K, diffraction)."], "notes_on_the_results": {"notes": ["DFT reaches this structure both by itself and after a learned potential has taken the relaxation's first steps. No distortion of lower symmetry was looked for, except any that an order of spins or orbitals brings, so the crystal may be unstable against one.", "The strongest bonds, judged by their lengths, form separate C₆H₁₂O groups, and the shortest contact between those is H–O at 1.65 Å. Between atoms other than H it is O–O at 2.64 Å.", "The relaxed crystal is itself among the listed phases, and the Materials Project or the COD lists a sample in its space group.", "No moments survive from a start with parallel spins.", "The band gap is indirect, from a point near k = (0, 0.33, 0) to the zone-boundary point k = (0.5, 0, 0). The least direct gap lies at a point near k = (0.41, 0.04, −0.07). Here k is in the reciprocal axes of the conventional cell."]}, "run_times": {"relaxation_and_ground_state": ["The learned potential PET-MAD, first guess at the structure, which DFT may not use (76 atoms): 28 s on 4 vCPUs (Intel Xeon).", "r²SCAN+rVV10 single point (76 atoms, 18 k-points, spin-polarised): 21 s on 16 vCPUs (AMD EPYC).", "r²SCAN+rVV10 single point (76 atoms, 18 k-points, spin-polarised): 3 s on one H100 GPU.", "r²SCAN+rVV10 relaxation, 4 runs (76 atoms): from 15 s (12 k-points, 6 steps) to 38 s (18 k-points, 9 steps) on 16 vCPUs, summing to 1.7 min.", "r²SCAN+rVV10 single point with band energies, 3 runs (76 atoms, 18 k-points): from 19 s (bands at 16 k-points) to 46 s (bands at 57 k-points) on 16 vCPUs (AMD EPYC), summing to 86 s.", "r²SCAN+rVV10 single point with band energies (76 atoms, 18 k-points, bands at 20 k-points): 1.7 min on 4 vCPUs (Intel Xeon Platinum 8259CL).", "r²SCAN+rVV10 single point with band energies (76 atoms, 18 k-points, bands at 15 k-points): 3 s on one H100 GPU.", "Together these used 65 vCPU-minutes and 6 s of an H100."]}}